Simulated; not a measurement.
{"formula": "Pd3Sn", "space_group": "Pm-3m", "property": "Seebeck coefficient against doping and temperature", "of": {"carriers": "holes"}, "method": {"name": "Boltzmann equation at a constant relaxation time, on r²SCAN's bands with spin–orbit coupling", "program": "The DFT code and BoltzTraP2 26.3.1", "known_error": "In our tests on six undoped semimetals at 300 K, it had the wrong sign in four, and missed the measured coefficients by 9 to 177 μV/K. In later tests with the DFT code on ScAs and WSi₂, whose bands overlap by over 1 eV, it had the right signs, and missed their small coefficients by up to 7 μV/K. Our only test on a doped crystal whose bands overlap by over 0.1 eV in r²SCAN was Cu₃SbSe₄, which is really a semiconductor, and there it missed measured coefficients by up to 340 μV/K."}, "notes": ["Each mass is that of one parabolic band with as many holes and the same conductivity or Seebeck coefficient. Those are of the holes alone, and count the undoped crystal's own among them.", "While one sign of carrier conducts, the coefficient depends on how the relaxation time changes with energy, and not on its length. The second set of values has scattering in proportion to the density of states, which in doped crystals missed measurements by more, nearly always falling short, and sometimes had the wrong sign. Among undoped semimetals it had the measured sign in CoSi, NbP, NbAs, TaAs and ScAs, but on r²SCAN's bands not in Fe₂VAl.", "Doping only moves the Fermi level in the static crystal's bands, which is crude at 10²¹ per cm³. Phonon drag and polarons are left out, and whether the crystal can be so doped or so heated isn't calculated."], "caution": "Some of these results are doubtful; see the notes after them.", "values": {"net_doping_per_cm3": [1e+18, 1e+19, 1e+20, 1e+21], "seebeck_coefficient_microvolt_per_K": {"300 K": [43, 43, 43, 41], "600 K": [63, 63, 65, 66], "900 K": [61, 61, 64, 75]}, "seebeck_coefficient_with_scattering_by_density_of_states_microvolt_per_K": {"300 K": [-32, -33, -34, -43], "600 K": [-45, -45, -46, -53], "900 K": [-48, -48, -49, -57]}, "conductivity_over_relaxation_time_1e18_per_ohm_m_s": {"300 K": [94, 95, 99, 130], "600 K": [90, 91, 94, 120], "900 K": [91, 91, 93, 120]}, "undoped_seebeck_coefficient_microvolt_per_K": {"300 K": 43, "600 K": 63, "900 K": 61}, "undoped_seebeck_coefficient_with_scattering_by_density_of_states_microvolt_per_K": {"300 K": -32, "600 K": -45, "900 K": -48}, "undoped_conductivity_over_relaxation_time_1e18_per_ohm_m_s": {"300 K": 94, "600 K": 90, "900 K": 91}, "undoped_carriers_of_each_sign_per_cm3": {"300 K": 6.1e+20, "600 K": 7e+20, "900 K": 8.4e+20}, "fermi_level_below_the_valence_band_top_eV": {"300 K": [0.26, 0.26, 0.27, 0.32], "600 K": [0.23, 0.23, 0.23, 0.29], "900 K": [0.19, 0.19, 0.19, 0.26]}, "conductivity_mass_in_electron_masses": {"300 K": [0.25, 0.25, 0.26, 0.37], "600 K": [0.33, 0.33, 0.34, 0.44], "900 K": [0.45, 0.45, 0.46, 0.54]}, "seebeck_mass_in_electron_masses": {"300 K": [1.8, 1.8, 1.9, 2.4], "600 K": [1.9, 1.9, 2.0, 2.3], "900 K": [2.1, 2.1, 2.1, 2.4]}, "highest_power_factor_over_relaxation_time_1e10_W_per_m_K2_s": {"300 K": 23, "600 K": 53, "900 K": 64}, "doping_at_that_power_factor_per_cm3": {"300 K": 1e+21, "600 K": 1e+21, "900 K": 1e+21}, "seebeck_coefficient_at_that_power_factor_microvolt_per_K": {"300 K": 41, "600 K": 66, "900 K": 75}, "overlap_of_these_bands_eV": 0.62}, "structure": {"cell": {"a": 4.002}, "sites": [["Pd", "3c", 0, 0.5, 0.5], ["Sn", "1a", 0, 0, 0]], "relaxed_in": "r²SCAN", "starting_structure": "a measured one from the Crystallography Open Database"}, "ground_state": {"method": "r²SCAN", "program": "dft", "energy_above_hull_meV_per_atom": 0, "magnetic_order": "none"}, "notes_on_the_results": {"notes": ["The undoped crystal's own electrons and holes change the coefficient by 10 μV/K or more up to 10²¹ per cm³ at 300 K, up to 10²¹ at 600 K and up to 10²¹ at 900 K, and the second set's often at heavier doping and lower temperature too. Those values hang on the overlap, and on giving electrons and holes the same relaxation time.", "The bands have an overlap of 0.62 eV, against an overlap of 0.70 eV without spin–orbit coupling. A narrow gap or an overlap can change much with the method, and these results with it.", "Within 0.3 eV of their top, the valence bands have maxima at a point near k = (0.35, 0.35, 0.35) (8 valleys), at a point near k = (0.5, 0.5, 0.3) (6 valleys, 0.17 eV lower) and at Γ (one valley, shared by 2 bands, 0.25 eV lower). Here k is in the reciprocal axes of the conventional cell. Valleys with a barrier of under 15 meV between them count as one.", "BoltzTraP2 interpolated the bands from 668 k-points that symmetry leaves distinct, and misses further points in and around the overlap by about 2 meV.", "If the real crystal has a gap, even HSE06 may leave it too narrow or closed, since the structure was relaxed without one, which can move the bonds that set it.", "The undoped values hang on the overlap, and the coefficient above all on the assumption that electrons and holes have the same relaxation time. At 300, 600 and 900 K the two sets disagree even in its sign, so the bands alone don't settle it.", "The highest power factor is sought among the dopings of 10¹⁷ to 10²¹ per cm³ that give the coefficient the carriers' own sign, and leave the Fermi level within 0.5 eV of the overlap. At 300, 600 and 900 K it is still rising at one of those limits. At 300, 600 and 900 K its coefficient is under 100 μV/K in size, so the carriers' own conduction of heat would leave a poor thermoelectric.", "The remaining notes are on the crystal's structure and ground state.", "Learned potentials relaxed some other structures of this formula and put them higher, and DFT didn't calculate them, so one may still be lower."]}, "run_times": {"this_property": ["r²SCAN+SOC single point with band energies (4 atoms, 864 k-points, bands at 35 k-points): 11 s on 4 vCPUs (AMD EPYC).", "r²SCAN+SOC single point with band energies, 3 runs (4 atoms, 864 k-points): from 9 s (bands at 184 k-points) to 12 s (bands at 244 k-points) on 16 vCPUs (AMD EPYC), summing to 31 s.", "BoltzTraP2, band interpolation and Boltzmann transport (4 atoms, 10 bands, 668 irreducible k-points): 46 s on 4 vCPUs (Intel Xeon).", "BoltzTraP2, band interpolation and search for valleys (4 atoms, 10 bands, 668 irreducible k-points): 41 s on 4 vCPUs (Intel Xeon).", "Together these used 15 vCPU-minutes."]}}